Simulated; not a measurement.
{"formula": "LiSm2IrO6", "space_group": "P2_1/c", "property": "Mössbauer parameters", "of": {"nucleus": "193Ir"}, "method": {"name": "r²SCAN", "program": "our DFT code", "known_error": "These runs use our DFT code's usual PAW data, as the ground state did."}, "notes": ["The hyperfine field rests on the calculated magnetic order, leaves out its orbital and dipolar parts, which can be as large, and isn't given as a value. It has hardly been tested at this nucleus, and may be several times off.", "Spin–orbit coupling is left out, which can move the gradients at and beside Ir. In our tests it moved some heavy elements' by next to nothing, and Bi's in Bi₂Se₃ by over half.", "The gradients are those of the magnetic state, whose order, uneven filling of the orbitals or slight distortion can give a site a gradient or an asymmetry that the structure's symmetry forbids.", "The gradient at Ir depends on how its open d shell is filled, which spin–orbit coupling, left out here, can change. In our tests on four salts of Fe with nearly degenerate d orbitals, the splittings were mostly 1.6 to 3 times too large.", "The remaining notes are on the crystal's structure and ground state.", "Sm is calculated as trivalent, with its 4f electrons held in the core, so their moment and levels are left out. Its PAW file is pslibrary's, regenerated with an added f projector that was set by agreement with VASP.", "Sm's empty 4f level may really lie below the conduction band, and narrow the gap.", "The ground state's values with spin–orbit coupling are our DFT code's without it, plus the changes that VASP finds in r²SCAN, since our DFT code can't add it with our PAW files that hold 4f electrons in the core.", "The magnetic orders were compared without spin–orbit coupling, which is strong on Ir, and can change which is lowest.", "r²SCAN can choose the wrong magnetic order, or give one to a crystal that really has none."], "caution": "The crystal's structure or ground state is in some doubt; see the notes after the results.", "values": {"sites": {"Ir": {"isomer_shift_mm_per_s": 0.07, "quadrupole_splitting_mm_per_s": 3.82, "Vzz_1e21_V_per_m2": 24.5, "asymmetry": 0.24, "Vzz_axis": "at 12° to its shortest bond (to O)", "contact_hyperfine_field_T": null}}}, "structure": {"cell": {"a": 5.336, "b": 5.72, "c": 9.215, "beta": 123.4}, "sites": [["Li", "2a", 0, 0, 0], ["Sm", "4e", 0.2269, 0.0755, 0.7453], ["Ir", "2d", 0.5, 0, 0.5], ["O", "4e", 0.1437, 0.1869, 0.4481], ["O", "4e", 0.2755, 0.7132, 0.4477], ["O", "4e", 0.3517, 0.032, 0.2503]], "relaxed_in": "r²SCAN", "starting_structure": "a measured one from the Crystallography Open Database"}, "ground_state": {"method": "r²SCAN", "program": "our DFT code", "energy_above_hull_meV_per_atom": 0, "magnetic_order_without_4f_moments": "antiferromagnetic"}, "notes_on_the_results": {"notes": ["The parameters are for atoms at rest. Velocities are for the γ ray of 73 keV. The splitting has the sign of eQVzz, for the ground level's tabulated quadrupole moment Q of +751 mb (Stone, IAEA, INDC(NDS)-0833, 2021).", "At Ir the calculation gives a contact hyperfine field of size 61.2 T.", "By Löwdin's projections in our DFT code, Ir's d orbitals hold 6.79 electrons, and dxy + dx²−y² − (dxz + dyz)/2 − dz² is +0.48, with z along the axis of Vzz. These counts move charge from anions to cations, so they compare only between sites with like neighbours, and to about 0.03 electron. A positive imbalance makes Vzz more positive, but uneven p orbitals, which aren't counted, often outweigh it.", "The isomer shift is against Ir metal, from the density at the nucleus by a straight line that is fitted to the measured shifts of 7 sites. So few sites make the known error itself unsure, and five of them are complex ions, which we calculated in salts of our own choice. Any hyperfine field from the 4f moments of Sm is left out.", "The remaining notes are on the crystal's structure and ground state.", "The ground state's band edges weren't searched for again with spin–orbit coupling, so its gap with that may be too wide.", "Without a U, the gap in r²SCAN of a compound with moments on an open d shell can be several times too narrow.", "By the formula's charges, its Ir has four 5d electrons, and in an octahedron spin–orbit coupling usually leaves such an ion with no moment (J = 0). So the real crystal may well have no moments on Ir, and no order of them. In our tests K₂OsBr₆ and Ba₂YIrO₆ kept their moments even with the coupling, though both are really non-magnetic (Warzanowski et al., doi:10.1103/PhysRevB.108.125120, 2023; and Hammerath et al., arXiv:1707.06027, 2017)."]}, "run_times": {"this_property": ["Our DFT code, r²SCAN single point with electric field gradients (40 atoms, 96 k-points, spin-polarised): 94 s on 16 vCPUs (Intel Xeon).", "Our DFT code, r²SCAN single point (40 atoms, 96 k-points, spin-polarised): 90 s on 16 vCPUs (AMD EPYC).", "Together these used 49 vCPU-minutes."]}}